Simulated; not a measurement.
{"formula": "CaCu(CO3)2", "space_group": "P-1", "property": "magnetic ground state among collinear orders", "method": {"name": "r²SCAN", "program": "dft", "known_error": "On insulators without a U in our tests, it told rightly whether a magnet has a net moment or is an antiferromagnet in 124 of 135, missed measured ordered moments by 0.4 μB on average, and gave an order to 9 of 22 that really have none. Its competing phases and elements may have used one too. Put on one zero, their energies agreed within 0.13 meV per atom in nine of ten, but about one magnetic run in fifty ended in another state."}, "notes": ["The moments are spins alone, and a site's is that within a sphere whose radius is about 0.4 of its atom's shortest bond.", "A label such as O1 counts that element's sites, in the structure's order."], "caution": "Some of these results are doubtful; see the notes after them.", "values": {"magnetic_order": "ferromagnetic", "kind_of_order_is_decided_in_this_method": false, "net_moment_μB_per_formula_unit": 1.0, "magnetisation_T": 0.11, "site_moments_μB": {"Cu": 0.71, "O1": 0.05, "O2": 0.04}, "list_of_orders_from_another_structure_or_filling": [{"order": "parallel spins", "energy_meV_per_magnetic_atom": 0}, {"order": "spins opposed in none of the Cu–Cu pairs at 4.60 Å, none at 4.92 Å and all at 5.84 Å", "energy_meV_per_magnetic_atom": 0.0}, {"order": "spins opposed in none of the Cu–Cu pairs at 4.60 Å, all at 4.92 Å and all at 5.84 Å", "energy_meV_per_magnetic_atom": 0.3}, {"order": "spins opposed in all of the Cu–Cu pairs at 4.60 Å, none at 4.92 Å and none at 5.84 Å", "energy_meV_per_magnetic_atom": 3.5}]}, "structure": {"cell": {"a": 4.597, "b": 4.924, "c": 5.842, "alpha": 92.58, "beta": 109.4, "gamma": 116.87}, "sites": [["Ca", "1a", 0, 0, 0], ["Cu", "1g", 0, 0.5, 0.5], ["C", "2i", 0.4942, 0.2789, 0.73], ["O", "2i", 0.2253, 0.3056, 0.7295], ["O", "2i", 0.2386, 0.478, 0.2821], ["O", "2i", 0.4941, 0.026, 0.7552]], "relaxed_in": "r²SCAN", "starting_structure": "a calculated one from the Alexandria database"}, "ground_state": {"method": "r²SCAN", "program": "dft", "energy_above_hull_meV_per_atom": 2}, "notes_on_the_results": {"notes": ["By their coarse meshes of k-points, the list's energies can be several meV off.", "The runs in the list of orders had another structure, spin state or filling of the orbitals than the ground state, so their energies don't measure the coupling of its spins.", "The crystal's relaxation began in space group R-3 with 10 atoms in the primitive cell, and didn't keep that symmetry.", "The magnetic order is undecided, since the lowest states are too close to rank with confidence. One of them has opposed spins and no net moment, and the values are for another.", "This is the lowest state found from 13 collinear starts. The list's distances and energies, per Cu, are from rougher runs with fewer k-points, on one structure close to the final one. With the two compared states relaxed and with the full k-points, the best other state lies within 0.1 meV per Cu of it. In the rougher runs, an opposed order at +0.3 meV per Cu has a gap in r²SCAN that is 0.10 eV wider than parallel spins'. The list leaves out further states, from +3.5 up.", "The starting structure's symmetry leaves electrons in a partly filled degenerate level, so strains that split it were tried too, and led to this state.", "Parallel spins gain 379 meV per Cu on leaving the crystal's symmetry, under which the electrons share a degenerate level's orbitals equally. That comes from filling some of those orbitals rather than others, together with the distortion, and mostly from the filling if the atoms hardly move.", "Without a U, the gap in r²SCAN of a compound with moments on an open d shell can be several times too narrow."]}}